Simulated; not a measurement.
{"formula": "RbPdCr2O8", "space_group": "P-3", "property": "band gap", "method": {"name": "HSE06, without phonons or spin–orbit coupling", "program": "dft", "known_error": "In our one test on a magnet of a 4d or 5d metal HSE06's gap was about 2 eV wider than the measured one, and in 44 magnetic insulators of 3d metals it missed by 0.7 eV on average."}, "notes": ["Whether the gap is direct is judged in the zone of the magnetic cell, which is twice as large as the crystal's primitive cell and folds its bands.", "The remaining notes are on the crystal's structure and ground state.", "r²SCAN can choose the wrong magnetic order, or give one to a crystal that really has none."], "caution": "Some of these results are doubtful; see the notes after them.", "values": {"band_gap_eV": 1.71, "gap_type": "indirect", "least_direct_gap_eV": 1.79, "sizes_of_the_largest_moments_within_atomic_spheres_μB": {"Pd": 0.54}}, "structure": {"cell": {"a": 5.108, "c": 8.039}, "sites": [["Rb", "1a", 0, 0, 0], ["Pd", "1b", 0, 0, 0.5], ["Cr", "2d", "1/3", "2/3", 0.2838], ["O", "2d", "1/3", "2/3", 0.0845], ["O", "6g", 0.0448, 0.3385, 0.3465]], "relaxed_in": "r²SCAN", "starting_structure": "a calculated one from the Alexandria database"}, "ground_state": {"method": "r²SCAN", "program": "dft", "energy_above_hull_meV_per_atom": 20, "band_gap_eV": 0.58, "magnetic_order": "antiferromagnetic"}, "notes_on_the_results": {"notes": ["HSE06 can hold up moments and open a false gap in a compound of a 4d or 5d metal that is really a metal, as many ruthenates and molybdates are.", "The remaining notes are on the crystal's structure and ground state.", "A distortion to a lower symmetry strains the crystal by up to 2.0% and shifts atoms by up to 0.08 Å, which is averaged out in the structure that is given."]}, "run_times": {"this_property": ["HSE06 single point with band energies (24 atoms, 24 k-points, bands at 7 k-points, spin-polarised): 61 s on 16 vCPUs (Intel Xeon)."]}}